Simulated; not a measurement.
{"formula": "ZrO2", "space_group": "P4_2/nmc", "property": "point defect", "of": {"defect": "P on O's site"}, "method": {"name": "DD-RSH-CAM supercell at one k-point, with the atoms relaxed from where r²SCAN left them after a search in PBEsol, and corrected for its size, with r²SCAN's changes of energy in a larger supercell of 144 atoms", "program": "VASP 6.6.1, with our DFT code for the band gap and the permittivities, and pydefect 0.10.1 for the correction", "known_error": "This sort of defect wasn't checked systematically, but donors' levels deeper than 0.1 eV were 0.4 eV from measured ones on average, and anion vacancies' 0.2 eV; those tests had no larger supercell and no relaxation in the hybrid. This method failed a later check on impurities of many sorts, though it would have passed without the cases in Ge. It missed 6 of 24 measured levels, and we allowed at most a fifth. With each missed one put at a band edge, it was off by 19% of the gap on average, and a guess of mid-gap by 28%. That leaves out 82 more, which it hadn't settled or hadn't been run for. Of the 17 in hosts other than Ge it missed 3, and was off by 14%, against that guess's 25%."}, "notes": ["Charges from +3 to −1 were calculated, in a supercell of 60 atoms whose images lie 9.6 Å apart. There, at one mean-value k-point, away from Γ, VASP relaxed 25 defect structures with PBEsol, and then, with r²SCAN, the best at each charge that the defect held. A relaxation stops, often at its first step in the second functional, once it is predicted to gain under 4 meV more in the first or 8 meV in the second, and that gain is counted. One that runs out of steps may have up to 50 meV left. The size correction (after Kumagai and Oba) uses a static permittivity of 18 to 75 by axis.", "The remaining notes are on the crystal's structure and ground state.", "The gap in r²SCAN is typically 20 to 30% too narrow, by our tests."], "caution": "Some of these results are doubtful; see the notes after them.", "values": {"host_band_gap_eV": 6.66, "stable_charges": [3, 1, -1], "further_charges_may_be_stable": true, "transition_levels": [{"charges": "+3/+1", "above_valence_band_eV": 3.79, "below_conduction_band_eV": 2.86}, {"charges": "+1/-1", "above_valence_band_eV": 4.31, "below_conduction_band_eV": 2.35}]}, "structure": {"origin_choice": 2, "cell": {"a": 3.601, "c": 5.228}, "sites": [["Zr", "2a", 0.75, 0.25, 0.75], ["O", "4d", 0.25, 0.25, 0.0532]], "relaxed_in": "r²SCAN", "starting_structure": "a calculated one from the Materials Project"}, "ground_state": {"method": "r²SCAN", "program": "our DFT code", "energy_above_hull_meV_per_atom": 27, "magnetic_order": "none"}, "notes_on_the_results": {"notes": ["VASP then relaxed the perfect cell and five of the defect's structures in DD-RSH-CAM, on the same lattice. The perfect cell's atoms moved by up to 0.02 Å, which gained 0.04 eV, and the defect's structures were given the same moves beforehand. The valence-band top is the perfect cell's highest level, moved by r²SCAN's step from its k-point to the true top. The gap of 6.66 eV is DD-RSH-CAM's by our DFT code on r²SCAN's structure, plus the 0.04 eV by which relaxing widened it at the cell's k-point. DD-RSH-CAM's share of exact exchange falls from 100% at short range to 20% at long range, which is the inverse of the crystal's electronic permittivity, and is half way between at 0.3 Å. Where a band edge is made of d levels whose shell isn't full, DD-RSH-CAM's gap can be far too wide: by 1 to 3 eV in the monoxides from MnO to NiO (Liu et al., 2020, J. Phys.: Condens. Matter 32, 015502). In our tests it is 0.7 eV too wide in TiO₂, whose shell is empty, and in LiCoO₂, whose cobalt has no moment, it is 6.5 eV where HSE06 gives 4.2.", "With r²SCAN, VASP also relaxed the states that are stable or nearly so in a larger supercell, of 144 atoms whose images lie 12.7 Å apart, and corrected them likewise. That changed their energies by −0.07 eV at +3, −0.22 eV at +2, −0.39 eV at +1, −0.18 eV at 0 and −0.20 eV at −1. DD-RSH-CAM wasn't run in that cell, and its energies at those charges are given the same changes. A still larger cell might move a level by up to as much again, either way.", "As the Fermi level rises through the gap, the defect's charge goes from +3 to +1, then −1. (+3/+1) lies 3.79 eV above the valence-band top and 2.86 eV below the conduction-band bottom. It takes more than one electron at once (negative U), and there the charge +2 lies 0.63 eV higher. (+1/−1) lies 4.31 eV above the valence-band top and 2.35 eV below the conduction-band bottom. It takes more than one electron at once (negative U), and there the charge 0 lies 0.77 eV higher.", "Counting from the valence-band top, the study from r²SCAN's energies, in HSE06's gap of 5.7 eV, has (+3/+1) at 3.22 eV; (+1/−1) at 3.66 eV. That puts (+3/+1) 2.48 eV and (+1/−1) 2.05 eV below HSE06's conduction-band bottom.", "At a charge of −1, it has 4 Zr at 2.41 to 2.61 Å and 6 O at 2.74 to 2.92 Å, where O had 4 Zr at 2.06 to 2.41 Å and 6 O at 2.62 Å, and lies 0.3 Å off the site. At a charge of +1, it has 1 O at 1.69 Å and 1 Zr at 2.55 Å, where O had 4 Zr at 2.06 to 2.41 Å (of which 3 Zr are now 2.43 to 2.77 Å away), and lies 0.3 Å off the site, and one O atom has moved 1.0 Å towards the defect's site. At a charge of +3, it has 2 O at 1.62 to 1.65 Å and 1 Zr at 2.51 Å, where O had 4 Zr at 2.06 to 2.41 Å (of which 3 Zr are now 2.55 to 2.76 Å away), and lies 0.4 Å off the site, and 3 O atoms have moved 0.6 to 0.8 Å off their sites.", "The defect's own relaxation in DD-RSH-CAM gained 0.08 eV at +3, 0.06 eV at +2, 0.08 eV at +1, 0.05 eV at 0 and 0.05 eV at −1.", "No charge more positive than +3 was calculated, though it may reach one, so a level may be missing. Only the nearest neighbours are listed, so longer bonds may be left out.", "The functionals r²SCAN, HSE06 and DD-RSH-CAM agree that this defect can turn positive (a donor level) or negative (an acceptor level), and that it is stable at a charge of +3, +1 and −1. A level counts here however deep it is, and needn't dope the crystal. Further charges may be stable in each. Of the levels that can be compared, (+3/+1) differs most: r²SCAN, HSE06 and DD-RSH-CAM put it 57%, 56% and 57% of the way up their gaps, and differ by 1% of the gap. These results aren't independent: each hybrid starts from r²SCAN's structures and spins and tries no other charge, and r²SCAN takes HSE06's band edges.", "The remaining notes are on the crystal's structure and ground state.", "The crystal lies 27 meV per atom above another structure of this formula, a measured one (COD 2300296) in space group P2_1/c."]}, "run_times": {"this_property": ["Our DFT code, r²SCAN DFPT permittivity and Born charges with their ground state (6 atoms, 150 k-points, further k-points of its own for the field's response): 7 s on 4 vCPUs (AMD EPYC).", "Our DFT code, RPA@r²SCAN dielectric matrix at one q-point with its ground state (6 atoms, 8 k-points, 609 empty bands, 150 eV screening cutoff): 5 s on 4 vCPUs (AMD EPYC).", "Our DFT code, DD-RSH-CAM single point (6 atoms, 72 k-points): 10 s on 16 vCPUs (AMD EPYC).", "Our DFT code, DD-RSH-CAM's screened stand-in single point with band energies (6 atoms, 72 k-points, bands at 4 k-points): 15 s on 16 vCPUs (AMD EPYC).", "Our DFT code, r²SCAN single point (6 atoms, 150 k-points): 6 s on 4 vCPUs (Intel Xeon).", "Our DFT code, HSE06 single point with band energies (6 atoms, 72 k-points, bands at 4 k-points): 11 s on 16 vCPUs (AMD EPYC).", "Our DFT code, r²SCAN single point with band energies (6 atoms, 256 k-points, bands at 4 k-points): 9 s on 4 vCPUs (Intel Xeon).", "Our DFT code, r²SCAN DFPT Γ-point phonons, permittivity and Born charges with their ground state (6 atoms, 150 k-points, further k-points of its own for the field's response): 19 s on 4 vCPUs (AMD EPYC).", "pydefect, finite-size charge corrections, 32 runs: 2 to 3 s each on 4 vCPUs, summing to 70 s.", "Its runs, timed or not, include those on the perfect crystal, and the semilocal search for the defect's structures."]}}